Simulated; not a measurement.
{"formula": "NiRh4Pt4", "space_group": "I4/mmm", "property": "orbital make-up of the electronic states", "method": {"name": "r²SCAN, with Löwdin's projections of the states", "program": "our DFT code", "known_error": "In our tests on 61 crystals, our DFT code and VASP agreed within 0.05 eV on a centre and 1 point on a share nine times in ten, but another choice of orbitals often changes a share by 10 to 60% of itself, and typically moves a centre by 0.1 eV, or by 0.3 for an early metal's d and 0.7 for a metal's p."}, "notes": ["Our DFT code projects the states on free atoms' orbitals, made orthogonal by Löwdin's method, and our own script averages over energy, so counts and shares are approximate.", "A shell's centre is the mean energy of the middle 80% of its filled states, over all its element's atoms, and its marks are the means around their 10% and 90% points. Its count includes its share of the bonds, so a formally empty shell has one too.", "Energies are from the Fermi level, and states are counted down to −12 eV. A shell may have gaps between its marks, so its centre is a mean and needn't be a level. Weight in a distant band can pull a mark far out, and the centre too.", "Densities of states are of both spins, and are converged to about 5%, except beside narrow peaks and in dips. Those at the Fermi level are averaged over about 0.1 eV, so beside a steep edge they take in its tail.", "The rest of the states lies in shells that aren't named, such as most elements' outer s, or in no orbital, as between the atoms. Most metals' empty p shells aren't projected on, so their neighbours' counts and shares take in part of that weight.", "These states are calculated without spin–orbit coupling, which would split Pt 5d.", "The remaining notes are on the crystal's structure and ground state.", "r²SCAN can give a metal moments that are too large, or that the real one lacks, and can choose the wrong order."], "values": {"filled_shells": {"Ni 3d": {"electrons_per_atom": 8.7, "centre_eV": -2.22, "lower_mark_eV": -4.3, "upper_mark_eV": -0.7}, "Rh 4d": {"electrons_per_atom": 8.2, "centre_eV": -2.92, "lower_mark_eV": -5.7, "upper_mark_eV": -0.6}, "Pt 5d": {"electrons_per_atom": 8.9, "centre_eV": -3.71, "lower_mark_eV": -6.0, "upper_mark_eV": -0.9}}, "states_at_the_fermi_level_per_eV_per_atom": 1.12, "mean_states_per_eV_per_atom_in_ranges_from_the_fermi_level": {"−1.5 to 0 eV": 1.32, "−0.3 to 0 eV": 1.11, "0 to 0.3 eV": 1.17, "0 to 1.5 eV": 0.8}, "shares_at_the_fermi_level_percent": {"Rh 4d": 53, "Pt 5d": 32, "Ni 3d": 10, "the rest": 5}, "states_at_the_fermi_level_per_eV_per_atom_of_its_element": {"Ni 3d": 0.99, "Rh 4d": 1.34, "Pt 5d": 0.8}}, "structure": {"cell": {"a": 8.191, "c": 3.818}, "sites": [["Ni", "2a", 0, 0, 0], ["Rh", "8i", 0.3375, 0, 0], ["Pt", "8h", 0.3357, 0.3357, 0]], "relaxed_in": "r²SCAN", "starting_structure": "a calculated one from the Alexandria database"}, "ground_state": {"method": "r²SCAN", "program": "our DFT code", "energy_above_hull_meV_per_atom": 23, "magnetic_order": "ferromagnetic"}, "notes_on_the_results": {"notes": ["Within 1.5 eV of the Fermi level the density of states, per eV and atom and averaged over about 0.1 eV, is highest (1.51) at the lower end of that range. Within 1.5 eV of the Fermi level it is lowest (0.26) at the upper end of that range."]}, "run_times": {"this_property": ["Our DFT code, r²SCAN single point with density of states (9 atoms, 10×10×10 k-mesh, 19×19×19 k-mesh for the density of states, spin-polarised): 88 s on 16 vCPUs (AMD EPYC)."]}}